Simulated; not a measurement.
{"formula": "CdZnSe2", "space_group": "Pnma", "property": "surface energy and band edges", "of": {"face": "(0 0 1)", "termination": "Se, with Cd at 0.31 Å beneath it as cut"}, "method": {"name": "r²SCAN+rVV10 on a slab, with HSE06 for the band edges that are marked so", "program": "dft", "known_error": "In our tests on ten faces, ionisation energies were on average 0.4 eV off in HSE06 and 0.8 in r²SCAN, and up to 1.1 and 1.7 too low (MgO), and seven faces' affinities 0.3 and 0.4 eV off on average, and up to 0.9 and 1.2; the surface energy is untested."}, "notes": ["The cut breaks 15.0 Cd–Se (3.07 Å) bonds per nm², for the two new faces together.", "The slab is bare and stoichiometric. A learned potential (PET-OMat) chose its cut and starting positions, from which r²SCAN+rVV10 relaxed it, with its middle held. A reconstruction may have been missed.", "The remaining notes are on the crystal's structure and ground state.", "The gap in r²SCAN+rVV10 is typically 20 to 30% too narrow, by our tests."], "caution": "Some of these results are doubtful; see the notes after them.", "structure": {"cell": {"a": 6.739, "b": 3.949, "c": 14.593}, "sites": [["Cd", "4c", 0.1737, 0.25, 0.0909], ["Zn", "4c", 0.3036, 0.25, 0.8374], ["Se", "4c", 0.163, 0.25, 0.6846], ["Se", "4c", 0.2877, 0.25, 0.4305]], "relaxed_in": "r²SCAN+rVV10", "starting_structure": "a calculated one from the Alexandria database", "slab": {"atoms": 32, "thickness_A": 29.2, "surface_cell": {"a": 3.95, "b": 6.74, "gamma": 90.0}}}, "values": {"surface_energy_J_per_m2": null, "ionisation_energy_eV": 5.7, "electron_affinity_eV": 4.6, "ionisation_energy_hse06_eV": 5.97, "electron_affinity_hse06_eV": 4.4, "gap_at_face_eV": 1.11, "tensile_surface_stress_averaged_over_directions_N_per_m": -0.4, "outer_atoms_move_out_from_slab_middle_A": {"Se": 0.09}}, "ground_state": {"method": "r²SCAN+rVV10", "program": "dft", "energy_above_hull_meV_per_atom": 85, "magnetic_order": "none"}, "notes_on_the_results": {"notes": ["Relaxed in a learned potential, the crystal would itself distort in this face's cell. That may have lowered the surface energy by up to 0.27 J/m², so it isn't given as a value. The slab's free planes may have distorted too, so its other values are less sure.", "The remaining notes are on the crystal's structure and ground state.", "Another structure of this formula, one built by analogy in space group I-42d, lies 81 meV per atom below the crystal."]}, "run_times": {"this_property": ["The learned potential PET-OMat, first guess at the structure, which DFT may not use (16 atoms): 10 s on 4 vCPUs (AMD EPYC).", "The learned potential PET-OMat, screening and relaxations of candidate slabs, 3 runs (at most 128 atoms): from 1.7 min (1 face) to 6.8 min (15 faces) on 16 vCPUs, summing to 11 min.", "r²SCAN+rVV10 relaxation in a fixed cell, 8 runs (cell with vacuum): from 8 s (16 atoms, 15 k-points, 5 steps) to 2.2 min (80 atoms, 3 k-points, 7 steps) on 16 vCPUs, summing to 8.7 min.", "r²SCAN+rVV10 single point, 6 runs (16 atoms): from 21 s (8 k-points, cell with vacuum) to 46 s (33 k-points) on 4 vCPUs (Intel Xeon), summing to 3.4 min.", "r²SCAN+rVV10 single point, 10 runs (cell with vacuum): from 10 s (32 atoms, 10 k-points) to 67 s (80 atoms, 3 k-points) on 16 vCPUs, summing to 5.8 min.", "r²SCAN+rVV10 single point with band energies, 4 runs (cell with vacuum): from 24 s (32 atoms, 18 k-points, bands at 26 k-points) to 8.2 min (128 atoms, 3 k-points, bands at 10 k-points) on 16 vCPUs, summing to 16 min.", "r²SCAN+rVV10 single point with band energies, 2 runs (16 atoms, bands at 1 k-point): 20 s (30 k-points) and 26 s (40 k-points) on 4 vCPUs (Intel Xeon).", "HSE06 single point (16 atoms, 40 k-points): 28 s on 32 vCPUs (Intel Xeon).", "HSE06 single point, 4 runs (cell with vacuum): from 38 s (16 atoms, 8 k-points) to 3.9 min (80 atoms, 2 k-points) on 16 vCPUs, summing to 11 min.", "Together these used 14 vCPU-hours.", "These runs were for 4 cuts of its faces together."]}}